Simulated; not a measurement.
{"property": "core-level binding energies and their shifts (XPS)", "surface": "bare Rh(111)", "species": "What this step leaves on the surface.", "step": "Dissociative adsorption, on bare Rh(111): MoF₆ dissociates at its bond to F", "equation": "MoF₆ → MoF₅* + F*", "notation": "A star marks what is bound to the surface.", "molecules": ["MoF₆, molybdenum hexafluoride"], "structure_from": "r²SCAN+rVV10 in our DFT code relaxed it, after a search with a learned potential. In that functional the step's energy is -1.42 eV, where a negative one is downhill. That doesn't show that the step occurs, and the product may have lower forms.", "series": ["Core levels after a step on several surfaces: MoF₆ dissociates at its bond to F, changing the surface", "Core levels after a step on bare Rh(111): MF₆ dissociates at its bond to F, changing the central atom M", "Core levels after a step on bare Rh(111): MoL₆ dissociates at its bond to L, changing the ligand L"], "slab": "The slab was cut from the bulk crystal, with 4 atomic layers. The lowest 2 are held at the bulk's places. Here its cell has 64 Rh, Mo and 6 F in all, on 0.99 nm², which makes 1.01 of the added species per nm².", "definition": "A binding energy is the energy that takes one electron out of that atom's core shell, with the other electrons relaxed and the nuclei held, as in the main line of an X-ray photoelectron spectrum (XPS). It counts from the Fermi level. For a shift from a gas, the clean face's work function is added. A shift is this line less the other, so that a positive one is a higher binding energy. Its initial-state part is the change in the depth of the shell's Kohn–Sham level without a hole, and its final-state part is the rest, which is negative where the hole is better screened. Satellites, multiplets and vibrations are left out.", "method": "Plane-wave PAW DFT in VASP 6.6.1, in r²SCAN, RPBE and PBEsol, all on that one structure, with a cutoff of 450 eV, real-space projectors, Gaussian smearing of 0.15 eV, a Γ-centred 3×3 mesh, and the Coulomb kernel cut off across the vacuum. The PAW files are Rh, Mo_sv and F. Each energy is the difference of two self-consistent total energies, with and without the hole (ΔSCF). The hole is spherical and has no spin, and the rest of the core is frozen. The runs have no spin. The electron goes to the Fermi level. Our own classical correction, for a charge and its mirror image with the calculated dipole, takes out the repulsion of the hole's periodic images. Charges are Bader's, from critic2, and count the hole's own. They're only a rough guide to a shift, since a hole makes its atom's basin swell, and the border between two atoms of one element moves easily. So a species' gain of Bader electrons overstates what the hole draws from the slab, most of all where its atom is bonded to the surface. A bond here is a distance within about 0.4 Å of the sum of two covalent radii.", "scale": "The calculation gives only differences, so each functional is made to match one measured line of each element, which no shift depends on: Mo 3d5/2 at 227.9 eV from the Fermi level in molybdenum (as given by the X-Ray Data Booklet); F 1s at 694.31 eV in HF gas (as given by Beach, 1985); Rh 3d5/2 at 307.2 eV from the Fermi level in rhodium (as given by the X-Ray Data Booklet).", "known_errors": "Our lab check was on faces of metals, clean and with atoms or small molecules. r²SCAN missed 19 measured shifts of the substrate's own top atoms by 0.07 eV on average, or 20% of their mean size (RPBE by 0.06 eV and PBEsol by 0.06 eV), and by 0.1 at most, and had the right sign in 15 of the 15 of 0.2 eV or more. It missed 34 binding energies by 0.20 eV on average, or 0.05% (RPBE by 0.26 eV and PBEsol by 0.27 eV), and by 0.7 at most. In a change of those from one species or surface to another it missed by 0.29 eV, or 23% of the changes' mean size. That met our own marks. It had no case like this one, with such a species on this sort of substrate, so these values' errors may be larger. A transition metal's own line in a compound is less sure: r²SCAN missed 6 measured shifts of Ti, Cr, Fe and Co between gases by 0.45 eV on average, or 18% (HSE06 by 0.30 eV). The scale of Mo is set in a metallic crystal, and carries over to other materials less well. On such scales r²SCAN's binding energies of gases were off from measurements by -0.1 to +0.1 eV for Sn, -1.2 to -0.3 eV for Ti, -1.1 to -0.3 eV for Cr, +0.3 to +0.4 eV for Fe and +0.2 to +0.9 eV for Co (at most 0.3%), and no other element was tested. A distance between such a line and another element's has that error too, and shifts between like compounds should be surer. On the molecules by which we chose the PAW files, r²SCAN's shifts differed on average from those of all-electron PySCF, whose whole core relaxes, by 0.17 eV for Mo (3%; 4 molecules; 0.04 eV in the final-state part alone) and 0.03 eV for F (3%; 8 molecules; 0.01 eV in the final-state part alone). No all-electron calculation has tested the frozen core of Rh. In tests on Al, Cu or Ru, a line moved by 0.02 eV on average and 0.07 at most with the holes twice as far apart, at the same coverage (6 holes, in PBEsol); by 0.01 eV on average and 0.02 at most with a finer k-mesh (6 holes, in PBEsol); by 0.04 eV on average and 0.14 at most with a cutoff of 600 eV and exact projectors (6 holes, in r²SCAN). At the top of a tall species the holes' distance moved one by 0.11 eV. No thicker slab of a metal was tested. No shift of a surface species from a free molecule was checked against measurements, and such a one also has the error of the face's vacuum level. The lines are for this coverage, and include the field of the species in the other cells. In three PBEsol tests outside metals, a quarter of the coverage moved a line by 0.14 to 0.37 eV, or 14 to 27% of the species' change to the vacuum level. A line also depends on its structure: bonds 0.02 Å shorter moved one molecule's Hf 4f by 0.22 eV.", "substrate": {"about": "Its own lines are of a hole in a supercell of 64 atoms of the bulk crystal, at the slab's calculated lattice. The scales' crystals have lattices of their own, so even a pure metal's line can differ a little from the one that sets its scale.", "binding_energy_eV": {"Rh 3d5/2": {"r²SCAN": 307.22, "RPBE": 307.22, "PBEsol": 307.22}}, "clean_face's_work_function_eV": {"r²SCAN": 5.14, "RPBE": 4.97, "PBEsol": 5.29}, "work_function_with_the_species_in_r²SCAN_eV": 5.89}, "lines": [{"line": "Mo 3d5/2", "atom": "Mo1", "which_is": "Mo in F5Mo, bonded to 5 F, and to Rh of the surface", "atoms_like_it_with_itself": 1, "bond_lengths_ang": {"F": [1.84, 1.94, 1.94, 2.04, 2.04], "surface Rh": [2.25]}, "height_over_the_clean_face's_outermost_heavy_atom_ang": 2.2, "binding_energy_eV": {"r²SCAN": 230.41, "RPBE": 230.25, "PBEsol": 230.25}, "shifts": [{"from": "free MoF6's Mo bonded to 6 F", "eV": {"r²SCAN": -8.12, "RPBE": -7.7, "PBEsol": -7.37}, "initial-state_part_in_r²SCAN_eV": -3.54, "final-state_part_in_r²SCAN_eV": -4.58}], "in_r²SCAN": {"bader_charge_without_and_with_the_hole_e": [2.34, 1.91], "species'_gain_of_bader_electrons_with_the_hole": 1.24, "correction_for_the_hole's_images_already_included_eV": 0.0}}, {"line": "F 1s", "atom": "F2", "which_is": "F, bonded to 3 Rh of the surface", "atoms_like_it_with_itself": 1, "bond_lengths_ang": {"surface Rh": [2.2, 2.2, 2.25]}, "height_over_the_clean_face's_outermost_heavy_atom_ang": 1.6, "binding_energy_eV": {"r²SCAN": 682.66, "RPBE": 682.71, "PBEsol": 682.83}, "shifts": [{"from": "free MoF6's F bonded to Mo", "eV": {"r²SCAN": -5.34, "RPBE": -5.2, "PBEsol": -4.98}, "initial-state_part_in_r²SCAN_eV": -1.89, "final-state_part_in_r²SCAN_eV": -3.45}], "in_r²SCAN": {"bader_charge_without_and_with_the_hole_e": [-0.62, -0.04], "species'_gain_of_bader_electrons_with_the_hole": 0.47, "correction_for_the_hole's_images_already_included_eV": -0.01}}, {"line": "F 1s", "atom": "F3", "which_is": "F in F5Mo, bonded to Mo, and to Rh of the surface", "atoms_like_it_with_itself": 2, "bond_lengths_ang": {"Mo": [2.04], "surface Rh": [2.23]}, "height_over_the_clean_face's_outermost_heavy_atom_ang": 2.2, "binding_energy_eV": {"r²SCAN": 683.18, "RPBE": 683.16, "PBEsol": 683.27}, "shifts": [{"from": "free MoF6's F bonded to Mo", "eV": {"r²SCAN": -4.83, "RPBE": -4.75, "PBEsol": -4.53}, "initial-state_part_in_r²SCAN_eV": -1.98, "final-state_part_in_r²SCAN_eV": -2.85}], "in_r²SCAN": {"bader_charge_without_and_with_the_hole_e": [-0.65, -0.03], "species'_gain_of_bader_electrons_with_the_hole": 0.61, "correction_for_the_hole's_images_already_included_eV": -0.01}}, {"line": "F 1s", "atom": "F4", "which_is": "F in F5Mo, bonded to Mo, and to Rh of the surface", "atoms_like_it_with_itself": 2, "bond_lengths_ang": {"Mo": [1.94], "surface Rh": [2.27]}, "height_over_the_clean_face's_outermost_heavy_atom_ang": 2.3, "binding_energy_eV": {"r²SCAN": 683.77, "RPBE": 683.74, "PBEsol": 683.84}, "shifts": [{"from": "free MoF6's F bonded to Mo", "eV": {"r²SCAN": -4.23, "RPBE": -4.17, "PBEsol": -3.97}, "initial-state_part_in_r²SCAN_eV": -1.41, "final-state_part_in_r²SCAN_eV": -2.82}], "in_r²SCAN": {"bader_charge_without_and_with_the_hole_e": [-0.62, -0.02], "species'_gain_of_bader_electrons_with_the_hole": 0.67, "correction_for_the_hole's_images_already_included_eV": -0.01}}, {"line": "F 1s", "atom": "F5", "which_is": "F in F5Mo, bonded to Mo", "atoms_like_it_with_itself": 1, "bond_lengths_ang": {"Mo": [1.84]}, "height_over_the_clean_face's_outermost_heavy_atom_ang": 3.6, "binding_energy_eV": {"r²SCAN": 683.86, "RPBE": 683.91, "PBEsol": 683.97}, "shifts": [{"from": "free MoF6's F bonded to Mo", "eV": {"r²SCAN": -4.14, "RPBE": -4.0, "PBEsol": -3.84}, "initial-state_part_in_r²SCAN_eV": -1.49, "final-state_part_in_r²SCAN_eV": -2.65}], "in_r²SCAN": {"bader_charge_without_and_with_the_hole_e": [-0.55, 0.03], "species'_gain_of_bader_electrons_with_the_hole": 0.82, "correction_for_the_hole's_images_already_included_eV": -0.07}}, {"line": "Rh 3d5/2", "atom": "Rh6", "which_is": "surface Rh bonded to 9 Rh, and to F of the species", "atoms_like_it_with_itself": 7, "bond_lengths_ang": {"Rh": "2.63 to 2.78", "species F": [2.27]}, "height_over_the_clean_face's_outermost_heavy_atom_ang": 0.0, "binding_energy_eV": {"r²SCAN": 306.87, "RPBE": 306.85, "PBEsol": 306.87}, "shifts": [{"from": "the substrate's own line", "eV": {"r²SCAN": -0.35, "RPBE": -0.37, "PBEsol": -0.35}, "initial-state_part_in_r²SCAN_eV": -0.36, "final-state_part_in_r²SCAN_eV": 0.01}], "in_r²SCAN": {"bader_charge_without_and_with_the_hole_e": [0.1, -0.03], "range_of_the_like_atoms'_initial-state_shifts_from_this_one_eV": [-0.05, 0.06], "correction_for_the_hole's_images_already_included_eV": 0.0}}, {"line": "Rh 3d5/2", "atom": "Rh7", "which_is": "surface Rh bonded to 9 Rh, and to Mo of the species", "atoms_like_it_with_itself": 1, "bond_lengths_ang": {"Rh": "2.67 to 2.78", "species Mo": [2.25]}, "height_over_the_clean_face's_outermost_heavy_atom_ang": 0.1, "binding_energy_eV": {"r²SCAN": 307.67, "RPBE": 307.59, "PBEsol": 307.55}, "shifts": [{"from": "the substrate's own line", "eV": {"r²SCAN": 0.45, "RPBE": 0.37, "PBEsol": 0.34}, "initial-state_part_in_r²SCAN_eV": 0.07, "final-state_part_in_r²SCAN_eV": 0.38}], "in_r²SCAN": {"bader_charge_without_and_with_the_hole_e": [-0.16, -0.27], "correction_for_the_hole's_images_already_included_eV": 0.0}}], "agreement_of_the_functionals": {"shifts_whose_sign_they_agree_on": 7, "shifts_whose_sign_they_disagree_on": 0, "their_mean_span": "0.30 eV, or 8% of the shifts' mean size"}, "clean_face's_top_atoms'_binding_energies_in_r²SCAN_eV": ["Rh bonded to 9 Rh, 0.0 Å deep: 306.79", "Rh bonded to 12 Rh, 2.2 Å deep: 307.41"], "structure": {"about": "In Å, with z along the outward normal. The atoms with lines are numbered, and the rest of the species and the slab's nearest atoms follow.", "cell_ang": [[10.714, 0.0, 0.0], [-5.357, 9.279, 0.0], [0.0, 0.0, 21.0]], "atoms": ["Mo1 0.00 0.00 0.00", "F2 0.57 5.86 -0.63", "F3 1.59 1.27 -0.06", "F4 -0.74 1.79 0.07", "F5 1.05 -0.60 1.38", "Rh6 -0.83 2.06 -2.18", "Rh7 0.58 -0.33 -2.15", "F -0.31 -2.01 -0.07", "F -1.92 -0.25 0.07", "Rh 0.55 4.31 -2.20", "Rh 1.90 6.64 -2.20", "Rh -0.76 -2.64 -2.15", "Rh 1.91 1.98 -2.15", "Rh -0.82 6.66 -2.20", "Rh -2.20 -0.31 -2.18", "Rh -2.13 2.77 -4.36", "Rh -2.16 4.32 -2.23", "Rh 0.55 2.79 -4.31", "Rh -3.50 2.02 -2.23", "Rh 1.90 -2.65 -2.22", "Rh 3.25 -0.32 -2.22", "Rh 0.55 -1.85 -4.38", "Rh 1.88 0.45 -4.38", "Rh -0.79 0.46 -4.37", "Rh -2.11 -4.97 -2.21", "Rh -4.82 -0.29 -2.23"]}, "run_times": ["the ground state of a slab in VASP, in PBEsol and then RPBE and then r²SCAN (71 atoms): 1,843 s on 16 vCPUs (AMD EPYC).", "a core hole of a slab in VASP, in PBEsol and then RPBE and then r²SCAN, 7 runs (71 atoms): 1,880 to 3,978 s each on 16 vCPUs (AMD EPYC, Intel Xeon)."]}